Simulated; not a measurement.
{"formula": "Zn3(VO)2(PO4)4", "space_group": "Fmm2", "property": "band gap under pressure", "method": {"name": "r²SCAN, from cells of slightly less and more volume with the shape and atoms relaxed, at 0 K", "program": "dft", "known_error": "In our tests of r²SCAN on nine mostly stiff crystals without moments, the gap's dE/d ln V was on average 1.0 eV from the measured one and its dE/dP 7 meV per GPa, though a soft crystal's error per GPa can be many times that."}, "notes": ["The remaining notes are on the crystal's structure and ground state.", "The gap in r²SCAN is typically 20 to 30% too narrow, by our tests."], "caution": "Some of these results are doubtful; see the notes after them.", "values": {"gap_slope_with_pressure_meV_per_GPa": -2.7, "gap_slope_with_log_volume_eV": 0.13, "least_direct_gap_slope_with_log_volume_eV": 0.04, "hydrostatic_bulk_modulus_GPa": 48.5}, "structure": {"cell": {"a": 12.156, "b": 12.318, "c": 9.282}, "sites": [["Zn", "4a", 0, 0, 0], ["Zn", "8c", 0, 0.119, 0.3936], ["V", "8b", 0.25, 0.25, 0.2121], ["P", "8c", 0, 0.1889, 0.7412], ["P", "8d", 0.1953, 0, 0.2383], ["O", "8b", 0.25, 0.25, 0.0437], ["O", "8c", 0, 0.1161, 0.8673], ["O", "8c", 0, 0.1416, 0.5935], ["O", "8d", 0.1109, 0, 0.3637], ["O", "8d", 0.1398, 0, 0.0939], ["O", "16e", 0.0985, 0.2274, 0.2623], ["O", "16e", 0.2318, 0.1027, 0.7586]], "relaxed_in": "r²SCAN", "starting_structure": "a calculated one from the Alexandria database"}, "ground_state": {"method": "r²SCAN", "program": "dft", "energy_above_hull_meV_per_atom": 48, "band_gap_eV": 1.73, "magnetic_order": "none"}, "notes_on_the_results": {"notes": ["With 2% less and more volume (steps of 0.02 in ln V), and the shape and atoms relaxed, the pressure changes by +0.92 and −1.02 GPa, which is a bulk modulus of 48.5 GPa. Each 1% of volume changes a by 0.19%, b by 0.15% and c by 0.66%.", "The r²SCAN gap changes by −1 meV when squeezed and by +5 meV when stretched, so dE/d ln V is 0.13 eV and dE/dP is −2.7 meV per GPa. The two sides differ, so that slope is rough.", "The least direct gap changes by +1 meV when squeezed and by +3 meV when stretched, so its dE/d ln V is 0.04 eV and its dE/dP is −0.7 meV per GPa. The two sides differ, so that slope is rough.", "Its elastic constants didn't settle whether the structure is mechanically stable, and these results are for it with its symmetry kept.", "A slope of under 1 eV in the volume is within the method's error, so even its sign is unsure."]}, "run_times": {"this_property": ["r²SCAN relaxation in a fixed cell, 8 runs (27 atoms, 5×5×5 k-mesh): from 19 s (1 step) to 44 s (7 steps) on 16 vCPUs (AMD EPYC), summing to 4.8 min.", "r²SCAN single point with band energies, 3 runs (27 atoms, 3×3×3 k-mesh, bands at 19 k-points): 9 to 10 s each on 16 vCPUs (AMD EPYC), summing to 28 s.", "Together these used 85 vCPU-minutes."]}}